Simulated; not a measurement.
{"material": "amorphous SiO₂/largely crystalline HfO₂ with an oxide layer of 75% Eu and 25% Ga", "family": "dipole layers between amorphous silica and largely crystalline hafnia", "design": {"dopant": "Ga", "codopant": "Eu", "share": 75}, "added_cations_1e14_per_cm2": {"Eu": 5.44, "Ga": 1.81}, "method": "Learned potentials made this structure. NEP89 quenched the two films, and PET-MAD relaxed them, and then, with every mass set to 25 u, melted the middle of the stack at 5000 K, held it at 3200 K for 4.5 ps, cooled it to 1400 K in 9 ps and then to 100 K, and relaxed it. r²SCAN in VASP at 420 eV (PAW, Γ point, dipole correction) then relaxed it for up to 12 steps, towards 0.12 eV/Å. Atoms tagged 0 stayed where the potentials put them, and those tagged 2 moved as one body. A threshold shift is the vacuum step of a blank, which is the same stack with a layer of HfO₂, less this stack's. The learned potential is poor for open 4f shells, so it melted Y in place of Eu, and only the DFT relaxation tells the two apart. There Eu is trivalent, with its 4f electrons held in the core, so their levels are left out of the gap. Our DFT code has no PAW file of Eu, Gd or Yb with 4f in the core, so VASP calculated these cells. The undoped ones are our DFT code's.", "check_against_measurements": "This method missed its check: for six elements, differences between mean shifts were 0.32 V off, where 0.25 was allowed and predicting no change gives 0.44. That supports a large change's direction, and not its size. The other quantities are unchecked. No measured shift was compared for Eu. No measured shift was compared for Ga.", "limits": "There is no silicon channel, gate metal or fixed charge, and the layer was put at the interface by hand. The potentials have no explicit long-range electrostatics. PET-MAD's energies favour large dipoles more than r²SCAN's do, so it probably exaggerates differences between layers. The slab's free faces can set its gap. The melt's height is fixed by an assumed volume for each oxide, which the added thickness mostly repeats.", "note": "This is one small glass. Its step scatters from glass to glass by 0.6 to 1.2 V, depending on the layer, so only the mean of many is a prediction. A state's shares are of its weight inside VASP's PAW spheres, and another division would give other shares.", "zero_of_the_shifts": "The blank only adds HfO₂ to HfO₂, which should shift nothing, yet its vacuum step lies 0.26 ± 0.05 V from that of the stack with no layer, for an unknown cause. So the zero of these shifts is unsure by about that much, and those from the blank were mostly more negative than the measured ones.", "threshold_shift_of_all_cells_V": {"mean": -0.338, "standard_error": 0.074, "cells": 128, "mean_from_the_stack_with_no_layer": -0.073}, "r2SCAN": {"vacuum_step_hafnia_less_silica_eV": 0.017, "slab_gap_eV": 3.241, "highest_filled_state_shares": {"O": 0.94, "Si": 0.0, "Hf": 0.06, "Eu": 0.0, "Ga": 0.0}, "lowest_empty_state_shares": {"O": 0.22, "Si": 0.02, "Hf": 0.07, "Eu": 0.66, "Ga": 0.04}, "threshold_shift_V": -1.162, "largest_force_left_eV_per_angstrom": 0.066, "dopants": {"Eu": {"effective_coordination_number": 4.99, "oxygen_bond_angstrom": 2.272, "share_of_its_oxygens_on_Si": 0.32, "share_of_its_oxygens_on_Hf": 0.72}, "Ga": {"effective_coordination_number": 3.98, "oxygen_bond_angstrom": 1.881, "share_of_its_oxygens_on_Si": 0.38, "share_of_its_oxygens_on_Hf": 0.62}}, "Si_O_Si_bridges": 41, "oxygens_on_one_Si": 14, "O_O_bonds": 0}, "structure_from_the_learned_potentials": {"cell_angstrom": [10.5, 10.5, 29.0], "elements": "O O O O O O O O O Si O O Si Si O Si Si Si O O O O O O O Si O O O O O Si O O O O O O O O O O Si Si Si O Si O O O Si O O O Si Si O O Si Si Si O Si O Si Si O O Si O Si Si O Hf O O Hf Hf Hf O O Hf Hf O O O O Hf O O O O Hf Hf Hf Hf Hf O O O O Hf Hf O O O Hf O Hf O O O Hf Hf O O Hf O O Hf O Hf O O O Hf Hf O O O O O O Hf O O O O O O O O O O O Eu Eu Eu O O Eu O Ga O O O O O O O Eu Eu O Ga", "tags": "01101110110101000101001000100111001000011100110111111101000100000100111121112212122111121122111111222112222212221121222222121221111122122212111111111111111111111111", "positions_angstrom": [[2.528, 2.356, 7.662], [2.689, 7.779, 10.887], [9.954, 0.506, 10.185], [9.384, 2.866, 5.389], [9.685, 9.206, 15.065], [2.531, 3.276, 12.391], [5.125, 4.982, 14.241], [5.701, 1.542, 8.047], [3.842, 1.444, 9.787], [1.562, 7.442, 9.831], [9.777, 0.232, 5.659], [1.061, 5.993, 10.317], [1.121, 2.605, 8.436], [9.629, 0.919, 11.708], [4.651, 5.591, 5.119], [5.046, 5.304, 8.274], [5.757, 1.38, 6.434], [0.166, 9.913, 9.264], [10.267, 6.33, 7.475], [3.312, 9.806, 15.49], [6.161, 8.542, 7.777], [0.676, 4.146, 8.279], [4.263, 7.963, 12.969], [8.3, 8.687, 6.107], [2.06, 7.514, 8.26], [2.782, 2.344, 6.043], [3.126, 10.153, 11.557], [6.246, 7.569, 5.334], [6.214, 5.723, 7.242], [0.191, 8.416, 10.007], [1.784, 10.249, 9.161], [10.219, 5.386, 10.969], [2.756, 3.814, 5.356], [6.211, 10.37, 5.96], [8.484, 2.039, 11.714], [10.495, 1.789, 7.595], [9.468, 9.701, 8.113], [2.093, 6.323, 5.95], [4.251, 1.66, 5.821], [4.334, 9.328, 9.367], [1.372, 2.362, 10.015], [6.679, 8.238, 10.303], [6.706, 8.83, 6.28], [8.045, 3.649, 5.976], [3.295, 10.426, 9.952], [8.83, 1.411, 14.45], [3.29, 5.213, 5.938], [9.126, 0.562, 17.844], [0.074, 3.952, 11.53], [4.874, 6.651, 9.18], [9.202, 7.856, 15.907], [5.227, 3.919, 9.165], [6.208, 1.982, 10.576], [4.965, 7.415, 16.216], [1.117, 7.121, 6.989], [6.878, 1.905, 12.024], [1.428, 1.684, 5.395], [7.371, 4.934, 5.147], [9.78, 4.975, 8.241], [1.253, 2.838, 11.559], [6.162, 5.963, 5.636], [6.855, 2.518, 5.999], [9.676, 9.382, 6.543], [8.59, 4.231, 7.416], [10.389, 1.69, 5.963], [5.51, 8.186, 9.208], [3.717, 4.89, 7.468], [0.492, 8.458, 6.297], [3.022, 8.646, 12.236], [9.171, 5.334, 9.717], [5.192, 2.283, 9.38], [6.504, 4.044, 14.249], [3.428, 9.092, 23.881], [1.373, 9.481, 14.982], [6.316, 7.824, 18.813], [3.385, 5.394, 20.19], [1.679, 2.692, 23.45], [1.68, 7.941, 23.448], [1.634, 6.685, 19.688], [6.931, 6.652, 23.817], [3.938, 2.203, 18.567], [3.428, 5.277, 22.35], [5.18, 7.94, 23.449], [8.981, 3.276, 19.398], [6.627, 0.534, 12.806], [1.738, 8.649, 13.24], [6.823, 5.425, 20.295], [10.433, 0.027, 22.349], [10.389, 5.482, 20.11], [9.632, 2.92, 16.413], [10.427, 3.842, 23.874], [5.178, 9.407, 22.061], [8.541, 1.368, 19.619], [1.853, 1.411, 19.698], [5.089, 6.587, 19.794], [6.814, 6.626, 17.415], [10.478, 2.373, 14.742], [4.654, 10.223, 17.778], [10.43, 6.653, 23.817], [3.431, 1.402, 23.823], [1.68, 4.156, 22.058], [3.694, 8.59, 17.162], [7.854, 10.102, 14.084], [8.682, 9.411, 22.057], [1.682, 1.43, 21.869], [8.683, 6.682, 21.862], [8.679, 2.69, 23.443], [10.43, 9.094, 23.874], [5.215, 0.812, 19.343], [6.927, 3.841, 23.87], [5.176, 1.428, 21.863], [6.931, 1.401, 23.814], [7.772, 1.709, 16.532], [0.134, 9.57, 18.197], [5.179, 6.679, 21.865], [6.962, 0.104, 15.758], [5.178, 2.691, 23.444], [8.679, 4.159, 22.055], [8.685, 1.431, 21.861], [10.429, 5.276, 22.348], [1.682, 6.678, 21.865], [6.93, 0.024, 22.348], [10.482, 0.482, 20.049], [3.43, 3.844, 23.876], [8.41, 5.55, 17.978], [6.928, 5.276, 22.348], [3.43, 0.026, 22.354], [1.513, 8.576, 16.777], [7.716, 5.15, 14.1], [5.278, 5.45, 18.084], [9.368, 8.18, 17.461], [3.457, 7.694, 19.0], [1.682, 9.405, 22.056], [8.681, 7.943, 23.445], [2.99, 3.394, 15.944], [3.429, 6.651, 23.82], [10.43, 1.402, 23.82], [5.177, 4.157, 22.054], [1.666, 5.695, 17.936], [6.93, 9.092, 23.874], [0.692, 8.368, 19.59], [0.44, 4.279, 14.178], [1.316, 0.993, 15.184], [7.598, 7.52, 15.73], [10.06, 6.618, 15.298], [3.258, 1.247, 16.566], [5.822, 7.174, 14.188], [2.907, 4.437, 14.138], [7.425, 8.296, 13.23], [1.489, 3.134, 18.857], [3.371, 4.277, 18.11], [6.397, 3.179, 12.884], [8.53, 5.075, 19.816], [3.454, 0.258, 20.269], [6.82, 1.819, 18.312], [6.663, 3.141, 15.57], [0.458, 1.626, 12.406], [1.741, 0.393, 17.964], [9.254, 10.025, 12.399], [9.567, 6.263, 12.177], [8.444, 8.183, 11.395], [10.411, 4.354, 17.92], [6.963, 0.209, 20.253], [9.528, 5.509, 13.973]]}, "structure_after_r2SCAN": {"cell_angstrom": [10.5, 10.5, 29.0], "elements": "O O O O O O O O O Si O O Si Si O Si Si Si O O O O O O O Si O O O O O Si O O O O O O O O O O Si Si Si O Si O O O Si O O O Si Si O O Si Si Si O Si O Si Si O O Si O Si Si O Hf O O Hf Hf Hf O O Hf Hf O O O O Hf O O O O Hf Hf Hf Hf Hf O O O O Hf Hf O O O Hf O Hf O O O Hf Hf O O Hf O O Hf O Hf O O O Hf Hf O O O O O O Hf O O O O O O O O O O O Eu Eu Eu O O Eu O Ga O O O O O O O Eu Eu O Ga", "tags": "01101110110101000101001000100111001000011100110111111101000100000100111121112212122111121122111111222112222212221121222222121221111122122212111111111111111111111111", "positions_angstrom": [[2.528, 2.356, 7.662], [2.63, 7.808, 10.908], [9.884, 0.473, 10.225], [9.384, 2.866, 5.389], [9.521, 9.233, 15.092], [2.428, 3.316, 12.412], [4.926, 4.972, 14.255], [5.701, 1.542, 8.047], [3.811, 1.461, 9.757], [1.532, 7.444, 9.832], [9.777, 0.232, 5.659], [1.0, 6.012, 10.344], [1.121, 2.605, 8.436], [9.549, 0.94, 11.737], [4.651, 5.591, 5.119], [5.046, 5.304, 8.274], [5.757, 1.38, 6.434], [0.135, 9.926, 9.284], [10.267, 6.33, 7.475], [3.103, 9.872, 15.508], [6.161, 8.542, 7.777], [0.676, 4.146, 8.279], [4.09, 8.025, 13.03], [8.3, 8.687, 6.107], [2.06, 7.514, 8.26], [2.782, 2.344, 6.043], [3.053, 10.192, 11.527], [6.246, 7.569, 5.334], [6.214, 5.723, 7.242], [0.179, 8.424, 9.993], [1.734, 10.295, 9.137], [10.144, 5.398, 10.978], [2.756, 3.814, 5.356], [6.211, 10.37, 5.96], [8.408, 2.062, 11.718], [10.495, 1.789, 7.595], [9.468, 9.701, 8.113], [2.093, 6.323, 5.95], [4.251, 1.66, 5.821], [4.244, 9.34, 9.299], [1.332, 2.352, 10.019], [6.542, 8.299, 10.33], [6.706, 8.83, 6.28], [8.045, 3.649, 5.976], [3.242, 10.453, 9.924], [8.672, 1.453, 14.475], [3.29, 5.213, 5.938], [8.864, 0.674, 17.923], [-0.004, 3.948, 11.483], [4.836, 6.664, 9.148], [9.014, 7.921, 15.98], [5.231, 3.922, 9.152], [6.161, 1.98, 10.58], [4.741, 7.527, 16.28], [1.117, 7.121, 6.989], [6.802, 1.944, 12.042], [1.428, 1.684, 5.395], [7.371, 4.934, 5.147], [9.78, 4.975, 8.241], [1.174, 2.838, 11.566], [6.162, 5.963, 5.636], [6.855, 2.518, 5.999], [9.676, 9.382, 6.543], [8.59, 4.231, 7.416], [10.389, 1.69, 5.963], [5.436, 8.213, 9.187], [3.717, 4.89, 7.468], [0.492, 8.458, 6.297], [2.886, 8.715, 12.256], [9.136, 5.349, 9.693], [5.173, 2.287, 9.375], [6.322, 4.081, 14.247], [3.114, 9.319, 23.958], [1.189, 9.568, 14.996], [6.01, 8.054, 18.916], [3.094, 5.618, 20.276], [1.365, 2.918, 23.528], [1.365, 8.167, 23.525], [1.343, 6.867, 19.783], [6.616, 6.878, 23.894], [3.706, 2.366, 18.599], [3.114, 5.503, 22.427], [4.865, 8.166, 23.526], [8.649, 3.43, 19.469], [6.523, 0.585, 12.832], [1.576, 8.758, 13.224], [6.513, 5.637, 20.386], [10.118, 0.253, 22.427], [10.092, 5.68, 20.19], [9.396, 2.978, 16.461], [10.112, 4.069, 23.951], [4.863, 9.633, 22.138], [8.248, 1.524, 19.699], [1.531, 1.584, 19.79], [4.798, 6.804, 19.892], [6.536, 6.868, 17.526], [10.262, 2.454, 14.815], [4.353, 10.35, 17.864], [10.116, 6.879, 23.894], [3.116, 1.629, 23.9], [1.365, 4.382, 22.136], [3.451, 8.711, 17.218], [7.717, 10.157, 14.137], [8.367, 9.637, 22.134], [1.367, 1.656, 21.946], [8.368, 6.908, 21.94], [8.365, 2.916, 23.521], [10.116, 9.32, 23.952], [4.912, 0.973, 19.409], [6.612, 4.067, 23.947], [4.861, 1.654, 21.94], [6.616, 1.627, 23.891], [7.562, 1.751, 16.599], [-0.111, 9.733, 18.26], [4.865, 6.905, 21.942], [6.804, 0.137, 15.795], [4.863, 2.917, 23.521], [8.364, 4.386, 22.133], [8.37, 1.657, 21.938], [10.114, 5.502, 22.426], [1.367, 6.904, 21.942], [6.615, 0.251, 22.425], [10.176, 0.67, 20.134], [3.115, 4.07, 23.954], [8.094, 5.747, 18.07], [6.614, 5.502, 22.426], [3.115, 0.252, 22.431], [1.289, 8.739, 16.821], [7.477, 5.26, 14.104], [5.04, 5.681, 18.193], [9.182, 8.299, 17.52], [3.169, 7.863, 19.048], [1.368, 9.631, 22.134], [8.366, 8.169, 23.522], [2.638, 3.567, 15.96], [3.114, 6.877, 23.898], [10.115, 1.628, 23.898], [4.862, 4.384, 22.131], [1.376, 5.909, 18.019], [6.615, 9.318, 23.951], [0.45, 8.57, 19.664], [0.172, 4.319, 14.162], [1.07, 1.046, 15.216], [7.403, 7.636, 15.81], [9.825, 6.633, 15.39], [3.004, 1.382, 16.604], [5.68, 7.196, 14.237], [2.676, 4.617, 14.126], [7.317, 8.348, 13.266], [1.221, 3.31, 18.956], [3.12, 4.474, 18.163], [6.316, 3.244, 12.86], [8.222, 5.24, 19.91], [3.151, 0.476, 20.343], [6.559, 1.91, 18.311], [6.5, 3.171, 15.554], [0.381, 1.642, 12.412], [1.44, 0.582, 18.043], [9.15, 10.081, 12.473], [9.462, 6.264, 12.179], [8.355, 8.235, 11.414], [10.111, 4.544, 17.944], [6.652, 0.432, 20.339], [9.299, 5.576, 14.001]]}, "run_times": ["melt and quench of 2 cells with the learned potential PET-MAD, 64 runs (164 atoms): 2,820 to 4,438 s each on 4 vCPUs (AMD EPYC, Intel Xeon).", "r²SCAN relaxation in VASP, 128 runs (164 atoms): 998 to 4,667 s each on 16 vCPUs (AMD EPYC, Intel Xeon).", "HSE06 single point in VASP, 4 runs (164 atoms): 1,735 to 1,908 s each on 16 vCPUs (AMD EPYC, Intel Xeon)."]}